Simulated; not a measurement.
{"formula": "Ag3BiSe3", "space_group": "R-3", "property": "band gap under pressure", "method": {"name": "r²SCAN+rVV10, from cells of slightly less and more volume with the shape and atoms relaxed, at 0 K", "program": "dft", "known_error": "In our tests of r²SCAN on nine mostly stiff crystals without moments, the gap's dE/d ln V was on average 1.0 eV from the measured one and its dE/dP 7 meV per GPa, though a soft crystal's error per GPa can be many times that."}, "notes": ["The slopes leave out spin–orbit coupling, which can change them.", "The remaining notes are on the crystal's structure and ground state.", "r²SCAN+rVV10 puts Cu's and Ag's filled d levels too high, so such a compound's gap is typically 0.6 to 1.1 eV too narrow, and can close.", "With spin–orbit coupling a gap in r²SCAN+rVV10 is usually too narrow, so it needn't be nearer the real one than the gap without."], "caution": "Some of these results are doubtful; see the notes after them.", "values": {"gap_slope_with_pressure_meV_per_GPa": 21.2, "gap_slope_with_log_volume_eV": -0.79, "least_direct_gap_slope_with_log_volume_eV": null, "hydrostatic_bulk_modulus_GPa": 37.2}, "structure": {"cell": {"a": 7.379, "c": 21.34}, "sites": [["Ag", "18f", 0.0136, 0.3681, 0.3679], ["Bi", "6c", 0, 0, 0.1676], ["Se", "18f", -0.0119, 0.333, 0.9066]], "relaxed_in": "r²SCAN+rVV10", "starting_structure": "a calculated one from the Alexandria database"}, "ground_state": {"method": "r²SCAN+rVV10", "program": "dft", "energy_above_hull_meV_per_atom": 55, "band_gap_eV": 1.09, "band_gap_with_spin_orbit_eV": 0.76, "magnetic_order": "none"}, "notes_on_the_results": {"notes": ["With 2% less and more volume (steps of 0.02 in ln V), and the shape and atoms relaxed, the pressure changes by +0.78 and −0.71 GPa, which is a bulk modulus of 37.2 GPa. Each 1% of volume changes a by 0.40% and c by 0.20%.", "The r²SCAN+rVV10 gap changes by +20 meV when squeezed and by −12 meV when stretched, so dE/d ln V is −0.79 eV and dE/dP is 21.2 meV per GPa. The two sides differ, so that slope is rough.", "The least direct gap changes by +37 meV when squeezed and by −27 meV when stretched. Those make no single slope. The squeezed side alone gives a dE/d ln V of −1.86 eV and the stretched side −1.37, and neither counts as a result.", "A slope of under 1 eV in the volume is within the method's error, so even its sign is unsure.", "The remaining notes are on the crystal's structure and ground state.", "Another structure of this formula, one built by analogy in space group R3c, lies 9 meV per atom below the crystal."]}, "run_times": {"this_property": ["r²SCAN+rVV10 relaxation in a fixed cell, 5 runs (14 atoms, 5×5×5 k-mesh): from 15 s (2 steps) to 30 s (5 steps) on 16 vCPUs (AMD EPYC), summing to 1.8 min.", "r²SCAN+rVV10 single point with band energies, 3 runs (14 atoms, bands at 18 k-points): from 12 s (3×3×3 k-mesh) to 16 s (32 k-points) on 4 vCPUs (AMD EPYC), summing to 42 s.", "Together these used 31 vCPU-minutes."]}}